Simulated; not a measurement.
{"formula": "Fe3W(PO4)6", "space_group": "R3", "property": "band gap", "method": {"name": "HSE06, without phonons or spin–orbit coupling", "program": "dft", "known_error": "In our tests HSE06 and r²SCAN disagreed on which magnets are half-metals, as on Co₂MnSi and Co₂FeSi, and we have no test of one spin's gap against measurement."}, "notes": ["HSE06 exaggerates a metal's splitting of the spins, and can make a half-metal of one that really has no such gap, or no moments.", "The calculation keeps the crystal's symmetry, so it could miss a gap that needs orbitals or charges to order, or atoms to pair.", "The remaining notes are on the crystal's structure and ground state.", "r²SCAN+U can choose the wrong magnetic order, or give one to a crystal that really has none."], "caution": "The crystal's structure or ground state is in some doubt; see the notes after the results.", "values": {"band_gap_eV": 0.0, "gap_of_one_spin_eV": 4.05, "sizes_of_the_largest_moments_within_atomic_spheres_μB": {"Fe": 4.11, "O": 0.22}}, "structure": {"cell": {"a": 8.485, "c": 21.909}, "sites": [["Fe", "3a", 0, 0, 0], ["Fe", "3a", 0, 0, 0.2186], ["Fe", "3a", 0, 0, 0.5057], ["W", "3a", 0, 0, 0.7196], ["P", "9b", 0.0031, 0.2845, 0.1115], ["P", "9b", -0.0013, 0.7152, 0.6084], ["O", "9b", -0.0077, 0.1788, 0.7686], ["O", "9b", 0.0681, 0.8525, 0.5562], ["O", "9b", 0.0058, 0.1916, 0.0529], ["O", "9b", 0.0862, 0.8605, 0.2674], ["O", "9b", 0.1864, 0.4537, 0.1202], ["O", "9b", 0.1513, 0.6656, 0.335], ["O", "9b", 0.1793, 0.4507, 0.8317], ["O", "9b", 0.1333, 0.6487, 0.6157]], "relaxed_in": "r²SCAN+U (U = 2.5 eV on Fe and 3 eV on W)", "starting_structure": "a calculated one from the Materials Project"}, "ground_state": {"method": "r²SCAN+U", "program": "dft", "energy_above_hull_meV_per_atom": 83, "band_gap_eV": 0.0, "band_gap_with_spin_orbit_eV": 0.0, "magnetic_order": "ferrimagnetic"}, "notes_on_the_results": {"notes": ["It is a half-metal in HSE06: the majority spin has a gap of 4.05 eV, with the Fermi level about 0.9 eV above the gap's lower edge.", "In r²SCAN+U it is a half-metal too.", "The remaining notes are on the crystal's structure and ground state.", "The Fe ions lie on a symmetry axis and, by a rough count from the net moment, may have their d level partly filled, and no run started from a Jahn–Teller distortion that alternates from ion to ion. So r²SCAN+U could have missed a gap that needs such a distortion, or an order of the orbitals or charges.", "The ground state's Fermi level lies about 0.4 eV below a gap of about 2.2 eV, with 3 holes between them for every 34 atoms.", "The crystal comes out as a metal with its U, which suits insulators: a U favours moments, and an order of charges or orbitals that would open a gap can be missed."]}, "run_times": {"this_property": ["HSE06 single point with band energies, 2 runs (34 atoms, 50 k-points, bands at 10 k-points, spin-polarised): 2.9 to 3.3 min each on 32 vCPUs (AMD EPYC).", "PBEsol+U single point, 2 runs (34 atoms, 9 k-points, spin-polarised): 14 to 15 s each on 4 vCPUs (AMD EPYC).", "PBEsol+U search for the lowest filling of the orbitals (34 atoms, 9 k-points, spin-polarised, light settings): 24 s on 4 vCPUs (AMD EPYC).", "Together these used 3.4 vCPU-hours."]}}